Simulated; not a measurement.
{"property": "core-level binding energies and their shifts (XPS)", "surface": "Si(100)-(2×1), with one OH and one H on each dimer, and every OH on the same side of the row", "species": "CO (carbon monoxide), after a reaction on the surface. Its C is bonded to 2 Si of the surface. It has gone into one of the slab's bonds. Within the slab 1 Si–Si bond opened.", "structure_from": "r²SCAN+rVV10 in our DFT code relaxed it, after a search with a learned potential. That search was for the whole adsorbate and met this product on the way, so other products may lie lower, and the barrier to it wasn't calculated. In that functional it lies at -0.48 eV from the clean slab and the free adsorbate.", "series": ["Core levels of the products of the adsorption of light diatomic gases on Si(100)-(2×1), with one OH and one H on each dimer, and every OH on the same side of the row, changing the molecule", "Core levels of the products of the adsorption of CO on the hydroxylated (100) faces of Si and Ge, changing the share of Ge", "Core levels of the products of the adsorption of CO on Si(100), changing how the surface is ended"], "slab": "The slab was cut from the bulk crystal, with 7 atomic layers and an H-capped back. The lowest 2 layers and their H are held. The best arrangements from annealing with the learned potential PET-MAD-S were at most 0.01 eV lower in DFT. Here its cell has 56 Si, 24 H, 5 O and C in all, on 1.18 nm², which makes 0.85 of the added species per nm². The clean face is metastable, as a rearranged form of a slab of 84 atoms lies about 0.8 eV lower in r²SCAN+rVV10.", "definition": "A binding energy is the energy that takes one electron out of that atom's core shell, with the other electrons relaxed and the nuclei held, as in the main line of an X-ray photoelectron spectrum (XPS). It counts from the clean face's vacuum level, with the substrate's own lines held where they are on the clean face, as spectra are aligned in practice. A measured spectrum counts from the sample's Fermi level, and so lies several eV lower, so it's the distances between the lines here, the substrate's included, that compare with one. A shift is this line less the other, so that a positive one is a higher binding energy. Its initial-state part is the change in the depth of the shell's Kohn–Sham level without a hole, and its final-state part is the rest, which is negative where the hole is better screened. Satellites, multiplets and vibrations are left out.", "method": "Plane-wave PAW DFT in VASP 6.6.1, in r²SCAN, HSE06 and PBEsol, all on that one structure, with a cutoff of 450 eV, real-space projectors, Gaussian smearing of 0.05 eV, a shifted 2×2 mesh, and the Coulomb kernel cut off across the vacuum. The PAW files are Si_GW, H, O and C. Each energy is the difference of two self-consistent total energies, with and without the hole (ΔSCF). The hole is spherical and has no spin, and the rest of the core is frozen. The runs have no spin. The electron leaves the slab. Our own classical correction turns the thin slab, with a hole in every cell, into a thick solid with one hole. It treats the hole as a charge in a layered dielectric (after Komsa and Pasquarello, Phys. Rev. Lett. 110, 095505, 2013), whose permittivity is the slab's own answer to a field in r²SCAN. With a hole the bands' fillings are held, with few or no empty bands, so VASP's warnings of too few bands and of their order are expected. The energy is minimised until a step gains under 3 meV, or for at most 16 steps (twice, if those still gain over 30), in PBEsol from the ground state's orbitals, and then in each other functional from the last one's. That aims at the state which grows out of the ground state, though where the hole pulls an empty level down, electrons can drift into it. HSE06 took one point of that mesh, plus r²SCAN's change from there to the whole mesh. Charges are Bader's, from critic2, and count the hole's own. They're only a rough guide to a shift, since a hole makes its atom's basin swell, and the border between two atoms of one element moves easily. So a species' gain of Bader electrons overstates what the hole draws from the slab, most of all where its atom is bonded to the surface. A bond here is a distance within about 0.4 Å of the sum of two covalent radii.", "scale": "The calculation gives only differences, so each functional is made to match one measured line of each element, which no shift depends on: C 1s at 290.84 eV in CH4 gas (as given by Wang and Chong, 2025); O 1s at 539.9 eV in H2O gas (as given by Ozaki et al., 2016); Si 2p3/2 at 107.1 eV in SiH4 gas (our estimate from the 107.3 eV that Ozaki et al., 2016 give for Si 2p, which we take for the doublet's centre).", "known_errors": "Our lab check was on bare and ended faces of Si, Ge, diamond and SiC, small organic molecules on Si and Ge, and bare III–V faces. r²SCAN missed 31 measured shifts between two lines of one element in one sample by 0.12 eV on average, or 25% of their mean size (HSE06 by 0.12 eV and PBEsol by 0.14 eV), and by 0.6 at most, and had the right sign in 24 of the 25 of 0.2 eV or more. It missed 6 distances between lines of unlike elements by 0.17 eV on average, or 0.06% (HSE06 by 0.16 eV and PBEsol by 0.24 eV), and by 0.3 at most. In a change of those from one species or surface to another it missed by 0.23 eV, or 25% of the changes' mean size. That met our own marks. On the molecules by which we chose the PAW files, r²SCAN's shifts differed on average from those of all-electron PySCF, whose whole core relaxes, by 0.05 eV for C (1%; 10 molecules; 0.03 eV in the final-state part alone), 0.03 eV for O (2%; 8 molecules; 0.05 eV in the final-state part alone) and 0.18 eV for Si (7%; 6 molecules; 0.11 eV in the final-state part alone). In tests on a few insulators and semiconductors, a line moved by 0.03 eV on average and 0.16 at most with the holes twice as far apart, at the same coverage (21 holes, in PBEsol); by 0.03 eV on average and 0.10 at most with a thicker slab (9 holes, in PBEsol); by 0.01 eV on average and 0.08 at most with a finer k-mesh (15 holes, in PBEsol); by 0.03 eV on average and 0.13 at most with a cutoff of 600 eV and exact projectors (9 holes, in r²SCAN). No shift of a surface species from a free molecule was checked against measurements, and such a one also has the error of the face's vacuum level. The lines are for this coverage, and include the field of the species in the other cells. In three PBEsol tests outside metals, a quarter of the coverage moved a line by 0.14 to 0.37 eV, or 14 to 27% of the species' change to the vacuum level. A line also depends on its structure: bonds 0.02 Å shorter moved one molecule's Hf 4f by 0.22 eV.", "substrate": {"about": "Its own lines are of a hole on one atom near the clean slab's middle, which is only 6 Å under its outermost atoms, moved by their initial-state shifts to the mean of that element's atoms there.", "binding_energy_eV": {"Si 2p3/2": {"r²SCAN": 103.57, "HSE06": 103.68, "PBEsol": 103.71}}, "standard_deviation_of_those_atoms'_levels_in_r²SCAN_eV": {"Si": 0.15}, "electronic_permittivity_in_the_slab's_middle_in_r²SCAN": 11.4, "change_of_the_vacuum_level_from_the_clean_face's_in_r²SCAN_eV": 0.34}, "lines": [{"line": "C 1s", "atom": "C1", "which_is": "C in CO, bonded to O, and to 2 Si of the surface", "atoms_like_it_with_itself": 1, "bond_lengths_ang": {"O": [1.22], "surface Si": [1.94, 1.95]}, "height_over_the_clean_face's_outermost_heavy_atom_ang": -0.5, "doubt": "Its energy was slow to settle, probably as electrons drifted into a level that the hole pulls down. So every functional's value may include some or all of that transfer, and a measured line may be split, or lie higher. ", "binding_energy_eV": {"r²SCAN": 289.77, "HSE06": 290.07, "PBEsol": 289.83}, "shifts": [{"from": "free CO's C bonded to O", "eV": {"r²SCAN": -6.57, "HSE06": -6.44, "PBEsol": -6.56}, "initial-state_part_in_r²SCAN_eV": -0.85, "final-state_part_in_r²SCAN_eV": -5.72}], "in_r²SCAN": {"bader_charge_without_and_with_the_hole_e": [-0.22, -0.67], "species'_gain_of_bader_electrons_with_the_hole": 0.79, "correction_for_the_hole's_images_already_included_eV": 2.36}}, {"line": "O 1s", "atom": "O2", "which_is": "O in CO, bonded to C", "atoms_like_it_with_itself": 1, "bond_lengths_ang": {"C": [1.22]}, "height_over_the_clean_face's_outermost_heavy_atom_ang": 0.7, "doubt": "Its energy was slow to settle, probably as electrons drifted into a level that the hole pulls down. So every functional's value may include some or all of that transfer, and a measured line may be split, or lie higher. ", "binding_energy_eV": {"r²SCAN": 535.34, "HSE06": 535.41, "PBEsol": 535.37}, "shifts": [{"from": "free CO's O bonded to C", "eV": {"r²SCAN": -7.31, "HSE06": -7.19, "PBEsol": -7.37}, "initial-state_part_in_r²SCAN_eV": -2.46, "final-state_part_in_r²SCAN_eV": -4.85}], "in_r²SCAN": {"bader_charge_without_and_with_the_hole_e": [-1.11, -0.69], "species'_gain_of_bader_electrons_with_the_hole": 0.75, "correction_for_the_hole's_images_already_included_eV": 2.45}}, {"line": "Si 2p3/2", "atom": "Si3", "which_is": "surface Si bonded to O and 2 Si, and to C of the species", "atoms_like_it_with_itself": 1, "bond_lengths_ang": {"O": [1.65], "Si": [2.35, 2.36], "species C": [1.95]}, "height_over_the_clean_face's_outermost_heavy_atom_ang": -1.4, "binding_energy_eV": {"r²SCAN": 104.5, "HSE06": 104.61, "PBEsol": 104.52}, "shifts": [{"from": "the substrate's own line", "eV": {"r²SCAN": 0.93, "HSE06": 0.93, "PBEsol": 0.81}, "initial-state_part_in_r²SCAN_eV": 0.41, "final-state_part_in_r²SCAN_eV": 0.52}], "in_r²SCAN": {"bader_charge_without_and_with_the_hole_e": [1.35, 0.35], "correction_for_the_hole's_images_already_included_eV": 2.37}}, {"line": "Si 2p3/2", "atom": "Si4", "which_is": "surface Si bonded to H and 2 Si, and to C of the species", "atoms_like_it_with_itself": 1, "bond_lengths_ang": {"H": [1.49], "Si": [2.35, 2.35], "species C": [1.94]}, "height_over_the_clean_face's_outermost_heavy_atom_ang": -1.4, "binding_energy_eV": {"r²SCAN": 103.92, "HSE06": 104.03, "PBEsol": 103.98}, "shifts": [{"from": "the substrate's own line", "eV": {"r²SCAN": 0.35, "HSE06": 0.35, "PBEsol": 0.27}, "initial-state_part_in_r²SCAN_eV": -0.05, "final-state_part_in_r²SCAN_eV": 0.4}], "in_r²SCAN": {"bader_charge_without_and_with_the_hole_e": [1.19, -0.1], "correction_for_the_hole's_images_already_included_eV": 2.36}}], "agreement_of_the_functionals": {"shifts_whose_sign_they_agree_on": 4, "shifts_whose_sign_they_disagree_on": 0, "their_mean_span": "0.13 eV, or 3% of the shifts' mean size"}, "clean_face's_top_atoms'_binding_energies_in_r²SCAN_eV": ["O bonded to H and Si, 0.0 Å deep: 536.60", "Si bonded to O and 3 Si, 1.5 Å deep: 104.55", "Si bonded to H and 3 Si, 1.5 Å deep: 103.77", "Si bonded to 4 Si, 2.8 Å deep: 103.48"], "structure": {"about": "In Å, with z along the outward normal. The atoms with lines are numbered, and the rest of the species and the slab's nearest atoms follow.", "cell_ang": [[10.872, 0.0, 0.0], [0.0, 10.872, 0.0], [0.0, 0.0, 22.0]], "atoms": ["C1 0.00 0.00 0.00", "O2 -0.04 0.07 1.22", "Si3 -1.23 1.20 -0.92", "Si4 1.22 -1.21 -0.90", "H 1.98 -1.97 0.13", "O -2.09 1.91 0.31", "H -1.61 1.90 1.15", "Si -0.08 -2.66 -2.24", "Si 2.66 0.08 -2.24", "Si -2.71 -0.04 -2.25", "Si 0.03 2.70 -2.22"]}, "run_times": ["the ground state of a slab in VASP, in PBEsol and then r²SCAN, with its answer to a field (86 atoms): 325 s on 16 vCPUs (AMD EPYC).", "the ground state of a slab in VASP, in PBEsol and then r²SCAN and then HSE06 (86 atoms): 463 s on 16 vCPUs (AMD EPYC).", "a core hole of a slab in VASP, in PBEsol and then r²SCAN, 4 runs (86 atoms): 186 to 329 s each on 16 vCPUs (AMD EPYC, Intel Xeon).", "a core hole of a slab in VASP, in PBEsol and then r²SCAN and then HSE06, 4 runs (86 atoms): 317 to 404 s each on 16 vCPUs (AMD EPYC, Intel Xeon)."]}